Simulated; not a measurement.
{"formula": "Cs3Pb2Br4Cl3", "space_group": "Imm2", "property": "refractive index and optical absorption", "method": {"name": "r²SCAN+rVV10 by independent particles, moved to HSE06's gap, without excitons, local fields, phonons or spin–orbit coupling", "program": "dft", "known_error": "In our tests on 54 crystals with direct gaps over 1.2 eV, it missed the refractive index measured below the gap by 3% on average, while Abbe numbers were about a quarter too high, and absorption near the edge was often only half the measured."}, "notes": ["If p, d or f levels of Pb form a band edge, spin–orbit coupling mixes them, which can shrink the spread between polarisations.", "The onsets share the error of HSE06's gap. In our tests on ten halides of Tl or Pb, HSE06 without spin–orbit coupling missed the measured gap by 0.3 eV on average, either way.", "If this is a halide perovskite, its gap with the coupling is far too narrow: in our tests by 0.5 eV with germanium, and in static cubic cells by 1.1 to 2.1 with tin and 1.5 with lead.", "Coordinates of k are in the reciprocal axes of the conventional cell.", "The remaining notes are on the crystal's structure and ground state.", "Without spin–orbit coupling, the gap in r²SCAN+rVV10 of a halide of Tl or Pb is typically about 10% too narrow.", "With spin–orbit coupling a gap in r²SCAN+rVV10 is usually too narrow, so it needn't be nearer the real one than the gap without."], "caution": "Some of these results are doubtful; see the notes after them.", "values": {"refractive_index_at_long_wavelengths": 1.91, "electronic_permittivity": 3.65, "refractive_index_at_589_nm": 2.01, "refractive_index_at_589_nm_by_polarisation": {"along a": 1.96, "along b": 1.96, "along c": 2.12}, "birefringence_at_long_wavelengths": 0.097, "birefringence_at_589_nm": 0.154, "abbe_number": null, "onset_of_direct_absorption_at_1_per_μm_eV": 2.74, "onset_above_band_gap_eV": 0.0, "onset_of_direct_absorption_at_10_per_μm_eV": 3.52, "direct_absorption_at_589_nm_per_μm": 0, "efficiency_of_an_ideal_solar_cell_0.5_μm_thick_by_direct_absorption_percent": 7.9}, "structure": {"cell": {"a": 5.625, "b": 29.008, "c": 5.858}, "sites": [["Cs", "2a", 0, 0, 0], ["Cs", "4d", 0, 0.178, 0.0504], ["Pb", "4d", 0, 0.4016, 0.0464], ["Br", "4d", 0, 0.2997, 0.0457], ["Br", "4d", 0, 0.4089, 0.5471], ["Cl", "2b", 0, 0.5, 0.0589], ["Cl", "4d", 0, 0.0958, 0.554]], "relaxed_in": "r²SCAN+rVV10", "starting_structure": "a calculated one from the Alexandria database"}, "ground_state": {"method": "r²SCAN+rVV10", "program": "dft", "energy_above_hull_meV_per_atom": 26, "magnetic_order": "none"}, "notes_on_the_results": {"notes": ["Every transition is moved up by 0.32 eV, which makes the least direct gap 2.74 eV, as in HSE06. That is also its band gap.", "The transition across r²SCAN+rVV10's least direct gap, at the zone-boundary point k = (0.5, 0, 0.5), is allowed: its Kane energy 2|p|²/m is 4.03 eV, as a mean over polarisations (0.10 along a, 0.00 along b and 12 along c).", "Some polarisation reaches 1 per μm at 2.74 eV, and at 3.51 eV all of them do, a spread of 0.77 eV. By axis, it is first reached at 2.93 eV along a, 3.51 eV along b and 2.74 eV along c.", "Up to 10 eV, the mean ε₂, smoothed by 0.1 eV, has peaks of 3.4 at 5.3 eV, 2.8 at 7.5 eV and 3.0 at 8.6 eV.", "The mean index rises by 0.1164 from 656 to 486 nm, for an Abbe number of 8.7, which doesn't count, since the crystal absorbs at or near those wavelengths.", "Sunlight (AM1.5G) offers 3.6 mA/cm² above the band gap of 2.74 eV, of which a film 500 nm thick on a mirror, with no reflection at its front, absorbs 3.5. With only the radiative loss of a perfect absorber with that gap, a film's efficiency would be 7.9%.", "Spin–orbit coupling, which is left out, narrows the least direct gap by 0.92 eV, and may move the onsets by as much. The absorption at 589 nm could then be much stronger. A solar cell's efficiency could be far from this one."]}, "run_times": {"this_property": ["HSE06 single point with band energies (12 atoms, 25 k-points, bands at 2 k-points): 18 s on 16 vCPUs (Intel Xeon).", "r²SCAN+rVV10 single point with independent-particle optics (12 atoms, 35 k-points, 132 bands, k·p interpolation between the k-points): 98 s on 4 vCPUs (Intel Xeon).", "r²SCAN+rVV10 single point with independent-particle optics (12 atoms, 35 k-points, 1 k-point for the optics, 27 empty bands): 79 s on 4 vCPUs (Intel Xeon).", "Together these used 17 vCPU-minutes."]}}